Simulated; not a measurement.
{"title": "CF₃I breaking its C–I bond, on a free monolayer of MoS₂, with one top S in 16 missing", "sort": "an etchant's dissociation", "process": "chemical etching, by neutral molecules or atoms in a vacuum, with no ions, light or solvent", "equation": "the surface + CF₃I(g) → I and CF₃, at the surface", "notation": "A star marks an atom that is bound to the rest of the solid, a dot a dangling bond, and (g) one molecule or atom in the gas.", "surface": "a free monolayer of MoS₂, with one top S in 16 missing.", "molecules": ["CF₃I, trifluoroiodomethane"], "series": [{"series": "A molecule breaks one of its bonds on a bare surface (the surface: a free monolayer of MoS₂, with one top S in 16 missing)", "what_changes": "the etchant", "here": "CF₃I"}, {"series": "A molecule breaks one of its bonds on a bare surface (the etchant: CF₃I)", "what_changes": "the surface and its site", "here": "a free monolayer of MoS₂, with one top S in 16 missing"}], "method": {"slab": "The sheet has the bulk crystal's lattice, and one atom is held so that it can't drift. For this record DFT relaxed all but the 1 held atoms of the slab's 47 (Mo₁₆S₃₁), in a periodic cell of 12.69 by 12.69 Å at 120° (1.40 nm²) that is 22.5 Å high. The cell's sides and the held atoms' places were set beforehand, with our DFT code, another plane-wave PAW code.", "dft": "Plane-wave PAW DFT in VASP 6.6.1, with a cutoff of 500 eV, a 2×2 mesh of k-points shifted from Γ by 0.5 and 0.5 of a step, Gaussian smearing of 0.01 eV and a dipole correction. Each gas is one molecule in a box, at the same cutoff. The PAW datasets are VASP's C_GW_new, F_GW_new, I, Mo_sv_GW and S_h, whose projectors are applied in real space on slabs. Structures were converged on r²SCAN+rVV10's own forces, to 0.03 eV/Å unless a doubt says otherwise, by our optimiser, in which a learned potential only chooses the next point. Each energy is then a single point from a fresh start, with its total moment held at a whole number. Where a closed shell on a slab had orbitals that polarise easily, or a narrow gap, a start with opposed moments was tried too, and a triplet if that won, if the gap was narrow or, in r²SCAN+rVV10, if one atom had filled and empty levels close together. A molecule with a small gap was tried at other total moments. Other methods began from r²SCAN+rVV10's moments, and on a slab kept an open shell's total. The lowest state is given, and that search can miss a lower one. The values in HSE06-D3(BJ), rev-vdW-DF2 and RPBE are such single points on r²SCAN+rVV10's structures, and not those methods' own minima or saddles. RPBE has no dispersion term, so can put a state that dispersion binds, as it does a large adsorbed molecule, far too high. Short launches in RPBE start each run, seed its spins, and print the charges of r²SCAN+rVV10's orbitals, which they then hold still. Their energies and forces, of which VASP can warn, aren't used. HSE06's exact exchange is on VASP's coarser grid (PRECFOCK = Fast), which by an estimate puts about 1% of such cases off by 0.02 to 0.05 eV, or over 10% of a small value.", "search": "Paths were searched with the potential PET-MAD (PET-MAD-S 1.6, learned from r²SCAN without spin), with D3(BJ) added. From 8 choices of reacting atoms it relaxed 100 poses with the bonds half made, tried to climb from 16 of them to saddles, and drove the bonds from 10 other starts, and found 9 paths, repeats included. The choices were of these sorts: with only I drawn to Mo; with I drawn to Mo and C to S; with I drawn to Mo and C to Mo. 2 of the lowest paths were then tried in DFT. The record gives one that runs downhill from the gas if there is one, and otherwise the lowest, preferring those without side reactions. A lower path, or another reaction altogether, may exist. Any barrier between the gas and the path's start wasn't searched for in DFT. Beside those counts, a second search from 34 new starts, with another learned potential, offered DFT two further paths. The path that is given came from it. The lowest product was sought from poses of the whole gas, and then by 212 relaxations in another learned potential, with the fragments set down at random sites or as in like cases' products. DFT relaxed 4 of the forms that those searches gave. The times that are listed leave out those searches' runs on the potentials.", "zero_point_terms": "They are harmonic, from the vibrations of 10 atoms at and around the reacting bonds, with all the others held. DFT's are from central differences of 0.03 Å, which soften the turning of an X–H, so that a free H₂'s or HF's reads up to about 200i cm⁻¹. "}, "known_errors": ["This sort of step hasn't been checked against measurements. Where 17 saddles from the same search were set against experiments, mostly for small molecules on silicon and metals, r²SCAN+rVV10's energy from the gas was off by 0.38 eV on average (70% of their mean size), and too low in 16. These checks, and any counts of repeated searches, are from calculations in our DFT code, another code. The quickest 26 of 28 steps that were searched afresh in both codes had the same sort of outcome, though in one a search found only a part of the path. Their r²SCAN+rVV10 barriers and other energies differed by a mean 0.018 eV (under 2%), and by at most 0.05 eV but for two reaction energies (0.13 and 0.28 eV), whose searches probably found different products. The other 2 weren't compared.", "In a random 44 steps with a whole barrier, a harder search from another seed moved that by a mean 0.04 eV (3%), and lowered no highest saddle by over 0.05 eV, but in two it found only a barrier 0.3 or 0.5 eV (5 or 48%) higher. Of eight with a partial or stray path, it lowered one by 1.05 eV (75% of those barriers' mean). Of 11 with no barrier, it gave a saddle in one. ", "Energies are electronic ones, extrapolated to no smearing, with no zero-point, thermal or entropy terms and no spin–orbit coupling. They hold for this slab and coverage, and the slab's size wasn't varied for this case."], "reacting_bonds": {"mechanism_searched": "One C–I bond parts. The halves were drawn towards open atoms of the surface, but are free to end anywhere, or to part further.", "site_and_mechanism": "with only I drawn to Mo", "bonds_to_break": ["I52–C48"], "pairs_that_the_search_drew_together": ["Mo20–I52"]}, "outcome": "No saddle was found, and the barrier is unknown. The path's start and end are nearly one structure, at -0.01 eV from the reactants apart, and the way there wasn't calculated. The lowest product found with no other bond of the gas parted is CF₃ + I.", "values": [{"quantity": "barrier", "definition": "No saddle was found, in r²SCAN+rVV10. The other methods didn't test that.", "eV": null}, {"quantity": "adsorption energy", "definition": "The energy of the adsorbed complex less that of the reactants apart. It's negative where the gas binds, before it reacts. Only places near the reacting sites were searched.", "eV": {"r²SCAN+rVV10": -0.37, "HSE06-D3(BJ)": -0.53, "rev-vdW-DF2": -0.36, "RPBE": 0.2}, "agreement": "The slab's 3 methods with dispersion agree on the sign, and span 0.17 eV, or 46% of r²SCAN+rVV10's value. RPBE, without dispersion, has the opposite sign to r²SCAN+rVV10.", "zero_point_term_to_add_eV": {"r²SCAN+rVV10": 0.01}}, {"quantity": "reaction energy", "definition": "The energy of the path's end less that of the reactants apart. It's negative where the step releases energy. The product is the minimum in which this path ends, and may not be the lowest.", "eV": {"r²SCAN+rVV10": -0.01, "HSE06-D3(BJ)": -0.54, "rev-vdW-DF2": -0.22, "RPBE": 1.1}, "agreement": "The slab's 3 methods with dispersion agree on the sign, and span 0.53 eV.", "zero_point_term_to_add_eV": {"r²SCAN+rVV10": -0.01}}, {"quantity": "reaction energy to the lowest product found, with the bond parted", "definition": "The same equation's energy, to the lowest product of a separate search over sites and conformers, which a learned potential proposed and DFT relaxed. No path to that product was calculated. This case's series take this value. In it C48 is bonded to F51, F49, F50 and S36; I52 is bonded to Mo32, Mo20 and Mo31. The path's own product is lower, but only has the bond stretched.", "eV": {"r²SCAN+rVV10": 0.4, "HSE06-D3(BJ)": -0.08, "rev-vdW-DF2": 0.2, "RPBE": 1.62}, "agreement": "The slab's 3 methods with dispersion disagree on the sign, and span 0.48 eV, or 120% of r²SCAN+rVV10's value. RPBE, without dispersion, has the same sign as r²SCAN+rVV10."}], "states": {"about": "All of these are r²SCAN+rVV10's, unless a key names another method. An atom's number is its place in the cell, and a bonded neighbour is any atom within about 1.3 times the sum of the covalent radii, which at a saddle can be a mere contact. Energies count from the surface before the step, with any arriving gas far away. A slab's gap and edges are those of the whole thin slab at its k-points, surface states and underside included, so they aren't the material's own. Those points omit Γ, so they can overstate even the slab's gap, and serve only to compare states. Where a molecule has no bound empty level, its LUMO is a state of its box. The dipole is the whole cell's, and is positive where its positive end is on top. Bader's charges are from VASP's smooth valence density, in basins that critic2 found, and in tests lay up to 0.23 e from those of our DFT code (about 6% of Si's, and 10% of H's). ", "in_order": [{"state": "the surface before the step", "is": "a minimum", "bonded_neighbours_Å": {"Mo20": "S16 2.37, S1 2.39, S4 2.39, S33 2.39, S36 2.39"}, "bader_charges_e": {"Mo20": 1.13}, "gap_eV": {"r²SCAN+rVV10": 1.22, "HSE06-D3(BJ)": 1.68}, "band_edges_from_the_vacuum_eV": {"r²SCAN+rVV10": {"highest_filled": -6.06, "lowest_empty": -4.84}, "HSE06-D3(BJ)": {"highest_filled": -6.29, "lowest_empty": -4.61}}, "dipole_e_Å": 0.0}, {"state": "the arriving gas", "is": "a molecule of CIF₃", "lengths_Å": {"I52–C48": 2.16}, "bonded_neighbours_Å": {"C48": "F50 1.33, F51 1.33, F49 1.33, I52 2.16", "I52": "C48 2.16"}, "bader_charges_e": {"C48": 1.85, "I52": 0.13}, "homo_lumo_gap_eV": {"r²SCAN+rVV10": 4.69, "HSE06-D3(BJ)": 5.58}}, {"state": "the adsorbed complex", "is": "a minimum off the path, the lowest that was found with the gas whole, which may lie at another site", "energy_eV": -0.37, "lengths_Å": {"I52–C48": 2.16, "I52–S43": 3.99, "I52–S44": 4.02}, "bonded_neighbours_Å": {"S43": "Mo27 2.39, Mo31 2.40, Mo26 2.43", "S44": "Mo27 2.39, Mo32 2.40, Mo28 2.43", "C48": "F51 1.33, F50 1.33, F49 1.33, I52 2.16", "I52": "C48 2.16"}, "bader_charges_e": {"S43": -0.68, "S44": -0.67, "C48": 1.84, "I52": 0.13, "sum over the atoms from the gas": 0.0}, "gap_eV": {"r²SCAN+rVV10": 1.21, "HSE06-D3(BJ)": 1.67}, "dipole_e_Å": -0.04}, {"state": "the path's end", "is": "a minimum", "energy_eV": -0.01, "lengths_Å": {"I52–C48": 2.59, "Mo20–I52": 2.76}, "bonded_neighbours_Å": {"Mo20": "S33 2.39, S16 2.40, S36 2.40, S1 2.40, S4 2.42, I52 2.76", "C48": "F49 1.35, F50 1.35, F51 1.35, I52 2.59", "I52": "C48 2.59, Mo32 2.76, Mo20 2.76, Mo31 2.89"}, "bader_charges_e": {"Mo20": 1.2, "C48": 1.67, "I52": 0.03, "sum over the atoms from the gas": -0.32}, "gap_eV": {"r²SCAN+rVV10": 1.01, "HSE06-D3(BJ)": 1.47}, "dipole_e_Å": -0.25, "other_bonds_since_the_reactants": "Mo31–I52 and Mo32–I52 formed"}]}, "structures": {"about": "Positions in Å of the reacting groups and the atoms that hold them, with the vacuum along +z. The minima and saddles are r²SCAN+rVV10's. The slab is periodic in its plane, so two bonded atoms may be printed a cell apart.", "the path's end": "S1 -4.76 11.91 6.05; S4 -3.19 9.20 6.05; S16 -6.34 9.21 6.15; Mo20 -4.73 10.13 7.67; Mo31 -6.34 7.31 7.56; Mo32 -7.95 10.13 7.67; S33 -4.71 12.00 9.15; S36 -3.10 9.18 9.15; C48 -6.36 10.91 11.68; F49 -6.34 12.26 11.75; F50 -7.47 10.50 12.34; F51 -5.29 10.47 12.38; I52 -6.34 9.22 9.72"}, "run_times": ["search for the step's paths with the learned potential PET-MAD and D3(BJ) (52 atoms): 808 s on 16 vCPUs (Intel Xeon).", "starts for a second search with the learned potential PET-MAD and D3(BJ) (52 atoms): 154 s on 8 vCPUs (AMD EPYC).", "searches for saddles and their ends with a learned potential, and not DFT (52 atoms): 133 s on one shared H100.", "single points on a second search's paths with the learned potential PET-MAD and D3(BJ) (52 atoms): 58 s on 4 vCPUs (AMD EPYC).", "r²SCAN+rVV10 relaxation in VASP, with the learned potential PET-MAD choosing the steps (47 atoms): 884 s on 16 vCPUs (AMD EPYC).", "r²SCAN+rVV10 single point in VASP, after a rough start in RPBE, 11 runs (47 to 52 atoms): 1,925 to 4,113 s each on 32 vCPUs (AMD EPYC, Intel Xeon).", "r²SCAN+rVV10 relaxation of a molecule in VASP, with the learned potential PET-MAD choosing the steps (5 atoms): 181 s on 8 vCPUs (AMD EPYC).", "r²SCAN+rVV10 single point of a molecule in VASP, after a rough start in RPBE (5 atoms): 87 s on 8 vCPUs (Intel Xeon).", "r²SCAN+rVV10 search for saddles and their ends in VASP, with the learned potential PET-MAD choosing the steps, 2 runs (52 atoms): 24,609 to 86,508 s each on 32 vCPUs (AMD EPYC).", "r²SCAN+rVV10 relaxation in VASP, with the learned potential PET-MAD choosing the steps, 6 runs (52 atoms): 906 to 7,477 s each on 32 vCPUs (AMD EPYC, Intel Xeon).", "rev-vdW-DF2 single point in VASP, after a rough start in RPBE, 4 runs (47 to 52 atoms): 1,020 to 1,670 s each on 16 vCPUs (AMD EPYC, Intel Xeon).", "RPBE single point in VASP, after a rough start in RPBE, 4 runs (47 to 52 atoms): 656 to 1,253 s each on 16 vCPUs (AMD EPYC, Intel Xeon).", "HSE06-D3(BJ) single point in VASP, after a rough start in RPBE, 4 runs (47 to 52 atoms): 6,302 to 8,785 s each on 32 vCPUs (AMD EPYC).", "rev-vdW-DF2 single point of a molecule in VASP, after a rough start in RPBE (5 atoms): 42 s on 8 vCPUs (AMD EPYC).", "RPBE single point of a molecule in VASP, after a rough start in RPBE (5 atoms): 22 s on 8 vCPUs (AMD EPYC).", "HSE06-D3(BJ) single point of a molecule in VASP, after a rough start in RPBE (5 atoms): 36 s on 8 vCPUs (AMD EPYC).", "r²SCAN+rVV10 force constants by finite differences in VASP, 3 runs (47 to 52 atoms): 4,774 to 13,803 s each on 32 vCPUs (AMD EPYC, Intel Xeon).", "r²SCAN+rVV10 force constants by finite differences in VASP (5 atoms): 777 s on 8 vCPUs (AMD EPYC)."]}